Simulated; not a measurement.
{"formula": "NaTiP2O7", "space_group": "P2_1/c", "property": "relaxed structure and formation energy", "method": {"name": "r²SCAN+U (U = 1.4 eV on Ti)", "program": "dft", "known_error": "On oxides and halides with a U in our tests, it missed measured formation enthalpies by 0.03 eV per atom and volumes by 1% on average. Its competing phases and elements may have used any of our builds. Put on one zero, their energies agreed within 0.13 meV per atom in nine of ten, but about one magnetic run in fifty ended in another state."}, "notes": ["A learned potential took the relaxation's first steps, and DFT finished it. No distortion of lower symmetry was looked for, except any that an order of spins or orbitals brings, so the crystal may be unstable against one.", "The hull is built from a list of measured and predicted phases of these elements, in the same method. Most of those were relaxed by a learned potential and then loosely by DFT, which in a few left the potential's cell as it was.", "The energies of the metals with a U, and of O₂, F₂ and Cl₂, each have a shift that is fitted to measured formation enthalpies.", "A label such as P1 counts that element's sites, in the structure's order.", "The formation energy is relative to bcc Na, Ti's fitted energy, black P (measured enthalpies usually start from red P or else from white P, which lies higher) and O₂'s fitted energy.", "In our tests on six oxides and oxyhalides of Ti or V with one d electron, the gap in r²SCAN with a U was 0.1 to 0.7 eV too narrow in three, but about 0.8 too wide in the three whose measured gaps are only 0.1 to 0.2 eV.", "r²SCAN+U can choose the wrong magnetic order, or give one to a crystal that really has none.", "A U can give moments to a compound with one d electron that really has none, as it does the metal SrVO₃, and VO₂, whose ions really pair."], "caution": "Some of these results are doubtful; see the notes after them.", "values": {"formation_energy_eV_per_atom": -2.734, "energy_above_hull_meV_per_atom": 0, "band_gap_eV": 1.95, "gap_is_direct": false, "least_direct_gap_eV": 2.02, "density_g_per_cm3": 2.98, "volume_Å3_per_atom": 12.41, "magnetic_order": "ferromagnetic", "kind_of_order_is_decided_in_this_method": false, "net_moment_μB_per_formula_unit": 1.0, "dimensions_of_bonding": 3, "is_polar": false, "nearest_neighbours_Å": {"P–O": 1.5, "Ti–O": 1.93, "Na–O": 2.41}, "neighbours": {"Na": "9 O at 2.41 to 2.99 Å [1 more O at 3.27 Å]", "Ti": "6 O at 1.93 to 2.12 Å [TiO₆ octahedron, angles 83 to 99°]", "P1 and P2": "4 O at 1.50 to 1.61 Å", "O1": "1 P at 1.53 Å, 1 Ti at 2.04 Å (P–O–Ti 137°) and 3 Na (1 at 2.47, 1 at 2.80 and 1 at 2.99 Å)", "O2": "1 P at 1.52 Å, 1 Ti at 2.10 Å (P–O–Ti 135°) and 1 Na at 2.45 Å", "O3": "1 P at 1.50 Å, 1 Ti at 2.05 Å (P–O–Ti 157°) and 1 Na at 2.91 Å", "O4": "1 P at 1.52 Å, 1 Ti at 2.12 Å (P–O–Ti 140°) and 2 Na at 2.49 and 2.52 Å", "O5": "1 P at 1.52 Å, 1 Ti at 2.08 Å (P–O–Ti 129°) and 2 Na at 2.41 and 2.72 Å", "O6": "2 P at 1.61 Å (125° apart)", "O7": "1 P at 1.51 Å and 1 Ti at 1.93 Å (P–O–Ti 166°)"}, "shortest_distances_of_other_pairs_Å": {"Na–P": 3.12, "Na–Ti": 3.35, "Na–Na": 3.41}, "lowest_mixture_of_other_formulas": [{"formula": "NaTi2(PO4)3", "space_group": "R-3c", "share_of_atoms": 0.818, "formation_energy_eV_per_atom": -2.838, "structure_is_from": "the Materials Project"}, {"formula": "Na5P3O10", "space_group": "C2/c", "share_of_atoms": 0.164, "formation_energy_eV_per_atom": -2.502, "structure_is_from": "the Materials Project"}, {"formula": "P", "share_of_atoms": 0.018}], "energy_above_that_mixture_meV_per_atom": -3}, "structure": {"cell": {"a": 8.714, "b": 5.255, "c": 13.383, "beta": 116.99}, "sites": [["Na", "4e", 0.0528, 0.2266, 0.1904], ["Ti", "4e", 0.2373, 0.2344, 0.971], ["P", "4e", 0.1848, 0.7186, 0.1153], ["P", "4e", 0.3308, 0.7454, 0.3538], ["O", "4e", 0.0223, 0.7221, 0.6282], ["O", "4e", 0.1922, 0.0618, 0.5903], ["O", "4e", 0.2088, 0.606, 0.5349], ["O", "4e", 0.2217, 0.5391, 0.8631], ["O", "4e", 0.2449, 0.0119, 0.8446], ["O", "4e", 0.3399, 0.7186, 0.737], ["O", "4e", 0.4844, 0.2429, 0.5571]], "relaxed_in": "r²SCAN+U (U = 1.4 eV on Ti)", "before_relaxation": {"source": "a calculated one from the Materials Project", "space_group": "P2_1/c", "cell": {"a": 8.811, "b": 5.314, "c": 13.507, "beta": 116.93}, "sites": [["Na", "4e", 0.0536, 0.2296, 0.1898], ["Ti", "4e", 0.2373, 0.2357, 0.9713], ["P", "4e", 0.1835, 0.7217, 0.1153], ["P", "4e", 0.3329, 0.7447, 0.3547], ["O", "4e", 0.0211, 0.7261, 0.6292], ["O", "4e", 0.1929, 0.0561, 0.5885], ["O", "4e", 0.2053, 0.5965, 0.5365], ["O", "4e", 0.2259, 0.54, 0.8657], ["O", "4e", 0.2484, 0.0125, 0.8469], ["O", "4e", 0.339, 0.7187, 0.7371], ["O", "4e", 0.4815, 0.244, 0.5582]]}}, "notes_on_the_results": {"notes": ["The lowest orders that were compared lie within 1 meV per magnetic atom of each other, so in this method the crystal would order only below about 10 K, if at all, unless other pairs of spins couple more strongly.", "Through its 9 O, Na shares faces with 2 Na and 2 Ti, edges with 1 Ti and 2 P, and corners with 2 Na, 1 Ti and 5 P. Through its 6 O, Ti shares faces with 2 Na, an edge with 1 Na, and corners with 1 Na and 6 P. Through its 4 O, P1 shares an edge with 1 Na, and corners with 3 Na, 3 Ti and 1 P (P–O–P 125°). Through its 4 O, P2 shares an edge with 1 Na, and corners with 2 Na, 3 Ti and 1 P (P–O–P 125°).", "Another structure of this formula, one from the Materials Project in space group P2_1/c too, lies 2 meV per atom below the crystal, which counts as a tie, and its volume is about 2% smaller.", "The magnetic order is undecided, since the lowest states are too close to rank with confidence.", "Occupations of the d shells' natural orbitals, out of 1 for each spin, with U = 1.4 eV on Ti: Ti, majority 0.99, 0.22, 0.17, 0.10 × 2 and minority 0.20, 0.17, 0.09 × 2, 0.06.", "The electrons with a U may settle in several states, and this is the lowest that a search found in this cell.", "The band gap is indirect, from the zone-boundary point k = (0, 0.5, 0) to a point near k = (0.33, 0, −0.33). Both edges of the gap belong to the majority spin. The least direct gap within one spin lies at a point near k = (0.49, 0.37, 0.01). Here k is in the reciprocal axes of the conventional cell."]}, "run_times": {"relaxation_and_ground_state": ["The learned potential PET-MAD, first guess at the structure, which DFT may not use (44 atoms): 26 s on 4 vCPUs (Intel Xeon).", "r²SCAN+U single point, 24 runs (spin-polarised): from 11 s (44 atoms, 12 k-points, light settings) to 2.1 min (88 atoms, 40 k-points) on 16 vCPUs (AMD EPYC), summing to 13 min.", "r²SCAN+U single point (44 atoms, 18 k-points, light settings): 16 s on 4 vCPUs (AMD EPYC).", "r²SCAN+U search for the lowest filling of the orbitals, 2 runs (44 atoms, 9 k-points, spin-polarised, light settings): 55 s to 5.8 min each on 4 vCPUs (AMD EPYC).", "r²SCAN+U relaxation (44 atoms, 18 k-points, spin-polarised, 9 steps): 49 s on 16 vCPUs (AMD EPYC).", "r²SCAN+U single point with band energies, 2 runs (44 atoms, 80 k-points, spin-polarised): 50 s (bands at 31 k-points) and 62 s (bands at 56 k-points) on 16 vCPUs (AMD EPYC).", "Together these used 4.7 vCPU-hours."]}}